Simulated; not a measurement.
{"formula": "Ba6BiP3", "space_group": "P2_1/m", "property": "Bader charges", "method": {"name": "r²SCAN+rVV10, with Bader's analysis of the density", "program": "our DFT code", "known_error": "In our tests on over 100 crystals, our DFT code's and VASP's mean charges of an element differed by 0.01 e in the median, and by about 0.3 e at most, in perchlorates, where our DFT code's match a calculation with all the electrons."}, "notes": ["A Bader charge is not an oxidation state: in a salt it's usually smaller, and in an alloy it also counts how the atoms share the space.", "Our own script averages the atoms' charges, and gives any maximum of the density on a bond between two like atoms of a non-metal or metalloid to those atoms.", "The values leave out spin–orbit coupling.", "The remaining notes are on the crystal's structure and ground state.", "Without spin–orbit coupling, the gap in r²SCAN+rVV10 of a compound of Pb, Bi or Po can be far wider than the real one, as it is in PbTe and Bi₂Te₃.", "With spin–orbit coupling a gap in r²SCAN+rVV10 is usually too narrow, so it needn't be nearer the real one than the gap without."], "structure": {"cell": {"a": 12.933, "b": 4.862, "c": 13.396, "beta": 107.54}, "sites": [["Ba", "2e", 0.0304, 0.25, 0.3985], ["Ba", "2e", 0.1053, 0.25, 0.9461], ["Ba", "2e", 0.377, 0.25, 0.5454], ["Ba", "2e", 0.5799, 0.25, 0.9125], ["Ba", "2e", 0.7031, 0.25, 0.2414], ["Ba", "2e", 0.7829, 0.25, 0.7282], ["Bi", "2e", 0.4377, 0.25, 0.2985], ["P", "2e", 0.0415, 0.25, 0.1688], ["P", "2e", 0.3374, 0.25, 0.911], ["P", "2e", 0.8169, 0.25, 0.4945]], "relaxed_in": "r²SCAN+rVV10", "starting_structure": "a calculated one from the Alexandria database"}, "values": {"mean_charges_e": {"Ba": 1.27, "Bi": -1.84, "P": -1.93}, "mean_basin_volumes_Å3": {"Ba": 33.1, "Bi": 60.8, "P": 47.4}}, "ground_state": {"method": "r²SCAN+rVV10", "program": "our DFT code", "energy_above_hull_meV_per_atom": 18, "magnetic_order": "none"}, "run_times": {"this_property": ["Our DFT code, r²SCAN+rVV10 single point with Bader charges (20 atoms, 48 k-points): 22 s on 16 vCPUs (AMD EPYC)."]}}